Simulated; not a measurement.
{"formula": "FrCe2CuSe4", "space_group": "Cmcm", "property": "electric field gradients and quadrupole couplings", "method": {"name": "r²SCAN+rVV10", "program": "dft", "known_error": "In our tests on 74 crystals, none a known magnet or with a U, 83 quadrupole couplings lay typically 10% from the measured ones, but small ones can be far off, and in four salts with nearly degenerate d orbitals Fe's Mössbauer splittings were mostly 1.6 to 3 times too large."}, "notes": ["The gradients are for atoms at rest. Vzz is the tensor's principal value of largest size. A coupling is the size of eQVzz/h, for the isotope's tabulated quadrupole moment Q (Stone, IAEA, INDC(NDS)-0833, 2021). A site's number counts its element's sites in the structure's order.", "Spin–orbit coupling is left out, which can move the gradients at and beside Ce. In our tests it moved some heavy elements' by next to nothing, and Bi's in Bi₂Se₃ by over half.", "We haven't compared a gradient at Fr with measurement, so the known error doesn't cover it.", "The gradients are those of the magnetic state, whose order, uneven filling of the orbitals or slight distortion can give a site a gradient or an asymmetry that the structure's symmetry forbids. Where it makes a site's atoms differ, the largest is given. An NQR line leaves out the hyperfine field of that order, which would split it.", "The remaining notes are on the crystal's structure and ground state.", "One compound that might be among its lowest competing phases, FrCe₂Cu₃Se₅ (structure by analogy, space group Cm, with 22 atoms in its primitive cell), went uncalculated, so the energy above the hull may be too low.", "Nearly all the compounds of Fr from which the hull is built are copies of like elements' compounds, so a missing competing phase is likelier than usual.", "r²SCAN leaves the 4f electron of trivalent Ce at the Fermi level, which can make an insulator a metal. A partly filled 4f shell has several states in r²SCAN, and a calculation can end in one that is up to 0.1 eV per atom above the lowest.", "Beside the open 4f shell of trivalent Ce, Eu or Yb, the gap in r²SCAN+rVV10 usually opens at the 4f levels, and was 4 to 8 times too narrow in our tests on five oxides.", "r²SCAN+rVV10 can choose the wrong magnetic order, or give one to a crystal that really has none."], "caution": "Some of these results are doubtful; see the notes after them.", "structure": {"cell": {"a": 4.283, "b": 15.085, "c": 14.702}, "sites": [["Fr", "4c", 0, 0.1036, 0.25], ["Ce", "8f", 0, 0.3656, 0.0595], ["Cu", "4c", 0, 0.8323, 0.25], ["Se", "4a", 0, 0, 0], ["Se", "4c", 0, 0.4162, 0.25], ["Se", "8f", 0, 0.2581, 0.6106]], "relaxed_in": "r²SCAN+rVV10", "starting_structure": "a guess, made by putting other elements into another crystal's structure, with its cell estimated from like compounds, by learned potentials and a fit to DFT's volumes"}, "values": {"sites": {"Fr": {"Vzz_1e21_V_per_m2": -10.7, "asymmetry": 0.83}, "Ce": {"Vzz_1e21_V_per_m2": null}, "Cu": {"Vzz_1e21_V_per_m2": -2.4, "asymmetry": 0.41, "Vzz_axis": "along a", "isotope": "63Cu", "quadrupole_coupling_size_MHz": 12.8, "highest_NQR_line_MHz": 6.57}, "Se1": {"Vzz_1e21_V_per_m2": 1.86, "asymmetry": 0.93}, "Se2": {"Vzz_1e21_V_per_m2": 12.2, "asymmetry": 0.4}, "Se3": {"Vzz_1e21_V_per_m2": 7.43, "asymmetry": 0.35}}}, "ground_state": {"method": "r²SCAN+rVV10", "program": "dft", "energy_above_hull_meV_per_atom": 0, "magnetic_order": "antiferromagnetic", "kind_of_order_is_decided_in_this_method": false}, "notes_on_the_results": {"notes": ["In 10²¹ V/m², Vzz comes out as +1.12 (asymmetry 0.28) at Ce. That isn't given as a value, since the f shell may be partly filled, and this calculation can't be relied on for which of its orbitals are filled.", "By Löwdin's projections, Cu's d orbitals hold 9.80 electrons, and dxy + dx²−y² − (dxz + dyz)/2 − dz² is −0.02, with z along the axis of Vzz. These counts move charge from anions to cations, so they compare only between sites with like neighbours, and to about 0.03 electron. A positive imbalance makes Vzz more positive, but uneven p orbitals, which aren't counted, often outweigh it.", "Where the asymmetry is near 1, Vzz's sign and axis say little.", "The remaining notes are on the crystal's structure and ground state.", "The magnetic order is undecided, since the states that were compared may fill their orbitals differently."]}, "run_times": {"this_property": ["r²SCAN+rVV10 single point with electric field gradients (16 atoms, 80 k-points, spin-polarised): 4.8 min on 16 vCPUs (Intel Xeon).", "r²SCAN+rVV10 single point (16 atoms, 80 k-points, spin-polarised): 4.0 min on 16 vCPUs (Intel Xeon).", "Together these used 2.3 vCPU-hours."]}}